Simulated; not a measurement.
{"layers_of": "Cp", "formula": "C5H5", "series": "Only the coverage changes.", "abbreviations": {"Cp": "cyclopentadienyl, C5H5"}, "face": "Mo(110)", "about": "Part of a network of reactions for the thermal atomic layer deposition of Mo on itself. The slab was cut from the crystal at rev-vdW-DF2's lattice (a = 3.149 Å), and is 6.7 Å thick, with its lowest 50% of atoms held. In rev-vdW-DF2's tests of this slab with Cl, CO and an adatom, a finer k-mesh than the energies' moved an energy of adsorption by up to 0.03 eV (1.5%), a wider cell (where the site was the same) by 0.02 eV (0.8%), and more held layers by 0.02 eV (0.9%), where the percentages are of those energies' mean size. ", "method": "Plane-wave PAW DFT in our DFT code. rev-vdW-DF2 made the structures and vibrations, from starts that learned potentials proposed, and r²SCAN+rVV10, optB88-vdW and RPBE are single points on those structures. optB88-vdW is close kin to rev-vdW-DF2, so their agreement shows little. RPBE has no dispersion, so it binds large fragments too weakly, to the slab and to each other. A star marks what is adsorbed. Energies are electronic, with no zero-point energy unless they say so. PET-MAD ran with D3 dispersion. The slab is Mo100, with its lowest 50 atoms held, in a cell of 1.75 nm² by 25 Å, with a dipole correction. Its k-mesh is 2×2 shifted for structures and 3×3 for energies, which are extrapolated from a Gaussian smearing of 0.2 eV. Each energy had a search for lower electronic states. rev-vdW-DF2's also tested for a magnet, and the other methods have spin only where it found one. Each layer is the lowest that was found with every copy whole and touching the slab, and with no atom of the slab over about 1.8 Å from its site. It has to repeat with the cell, so an order that doesn't fit is missed. Copies may not come within bonding distance, of about 1.25 single bonds, except by metal, Si or B atoms, or as bare P. Nothing here tests a layer against breaking up, or against a compound of the film. The cell holds only a few copies, and some counts can't pack evenly in it. So where the binding jumps, and by how much, depends on the cell as well as on the ligand. ", "known_errors": ["Against 9 binding energies of H, O and small molecules on Ru, Rh and Ir, derived from measurements, the mean absolute error was 0.33 eV (29% of the mean size) in rev-vdW-DF2, 0.49 (43%) in r²SCAN+rVV10, 0.33 (29%) in optB88-vdW and 0.29 (25%) in RPBE. In rev-vdW-DF2, all of them were too strong. RPBE's error is mostly that of NH₃ and two alkanes, which it binds too weakly or not at all. In rev-vdW-DF2, 7 differences between them of over 0.2 eV (0.61 on average) were 25% off, and 100% had the right sign. So rev-vdW-DF2 missed our pass mark (0.2 eV and 25%, with differences under 50% off and 85% right in sign). Trends between faces are barely tested. No measured case had a halogen, a precursor or a large ligand, or was on Mo or a compound.", "Against the 7 densest layers seen in vacuum on Ru and Rh, the mean absolute error was 0.10 of a layer (17% of the mean size) in rev-vdW-DF2, 0.14 (23%) in r²SCAN+rVV10, 0.10 (17%) in optB88-vdW and 0.08 (14%) in RPBE. Ours end where one more molecule binds by under 30 kT, partly at assumed temperatures, and Cl's and Br's were 56% and 31% too dense in rev-vdW-DF2, though slow sticking may limit the measured ones. Against 2 measured falls of binding with coverage on Ru, the mean absolute error was 0.18 eV (41% of the mean size) in rev-vdW-DF2, 0.15 (34%) in r²SCAN+rVV10, 0.18 (40%) in optB88-vdW and 0.07 (16%) in RPBE. So rev-vdW-DF2 met our pass mark (20% in the layers, and 0.2 eV and 50% in the falls). No measured case was of a large ligand, or on Mo or a compound.", "For 42 random fragments and faces, a search twice as long from another seed differed by 0.010 eV a copy on average over 216 counts (4% of their mean change with coverage), and 0.24 at worst, where no atom of the slab had moved by over 0.8 Å. Where one had, it was 0.037 eV a copy on average over 69 counts (11% of their mean change with coverage), and 0.23 at worst.", "In 54 random cases with no spin in the narrower cells, VASP's r²SCAN+rVV10 gave the changes in a copy's mean energy with coverage within 0.011 eV of this program's on average (2.4% of their mean size), and 0.05 eV at worst."], "search": "At each count the learned potential PET-MAD began 64 to 96 relaxations, of ordered and random arrangements and of changes to the lowest. Another learned potential also ranked the lowest, with short anneals. DFT relaxed up to 5 of each count, and a lower one may exist.", "reaction": "5 CH4(g) → (Cp)* + 7.5 H2(g)", "how_to_read": "A further copy's energy is the mean for those added since the row before. Structures have z from the clean slab's highest atom, and leave out H. Distances between copies leave out H.", "clean_face_in_rev-vdW-DF2": {"sides_Å": [[13.63, 0.0], [-4.54, 12.85]], "repeats_of_its_smallest_cell": 25, "work_function_eV": 4.84, "highest_atoms_Å": "Mo 0.00 0.00 -2.14; Mo -0.91 2.57 -2.14; Mo -1.82 5.14 -2.14; Mo -2.73 7.71 -2.14; Mo -3.64 10.28 -2.14; Mo 2.73 0.00 -2.14; Mo 1.82 2.57 -2.14; Mo 0.91 5.14 -2.14; Mo 0.00 7.71 -2.14; Mo -0.91 10.28 -2.14; Mo 5.45 0.00 -2.14; Mo 4.54 2.57 -2.14; Mo 3.64 5.14 -2.14; Mo 2.73 7.71 -2.14; Mo 1.82 10.28 -2.14; Mo 8.18 0.00 -2.14; Mo 7.27 2.57 -2.14; Mo 6.36 5.14 -2.14; Mo 5.45 7.71 -2.14; Mo 4.54 10.28 -2.14; Mo 10.91 0.00 -2.14; Mo 10.00 2.57 -2.14; Mo 9.09 5.14 -2.14; Mo 8.18 7.71 -2.14; Mo 7.27 10.28 -2.14; Mo 0.91 1.29 0.00; Mo 0.00 3.86 0.00; Mo -0.91 6.43 0.00; Mo -1.82 9.00 0.00; Mo -2.73 11.57 0.00; Mo 3.64 1.29 0.00; Mo 2.73 3.86 0.00; Mo 1.82 6.43 0.00; Mo 0.91 9.00 0.00; Mo 0.00 11.57 0.00; Mo 6.36 1.29 0.00; Mo 5.45 3.86 0.00; Mo 4.54 6.43 0.00; Mo 3.64 9.00 0.00; Mo 2.73 11.57 0.00; Mo 9.09 1.29 0.00; Mo 8.18 3.86 0.00; Mo 7.27 6.43 0.00; Mo 6.36 9.00 0.00; Mo 5.45 11.57 0.00; Mo 11.82 1.29 0.00; Mo 10.91 3.86 0.00; Mo 10.00 6.43 0.00; Mo 9.09 9.00 0.00; Mo 8.18 11.57 0.00"}, "layers": [{"copies": 1, "per_nm²": 0.6, "each_further_copy_eV": {"rev-vdW-DF2": 3.43, "r²SCAN+rVV10": 3.98, "optB88-vdW": 3.56, "RPBE": 5.27, "range": "1.84 eV, 45% of their mean size (0.55 eV without RPBE)", "signs": "agree"}, "in_rev-vdW-DF2": {"copies_by_their_bonds": {"C to 1 Mo; C to 2 Mo (×4)": 1}, "bonds_to_the_slab_Å": {"C–Mo": "2.24 to 2.54"}, "mean_bader_charge_e": -0.92, "work_function_eV": 4.41, "largest_move_of_a_slab_atom_Å": 0.11, "structure_Å": "C 5.43 11.54 2.34; C 3.99 11.53 2.16; C 3.52 10.13 2.05; C 4.75 9.27 2.05; C 5.90 10.19 2.16"}}, {"copies": 2, "per_nm²": 1.1, "each_further_copy_eV": {"rev-vdW-DF2": 3.48, "r²SCAN+rVV10": 4.01, "optB88-vdW": 3.6, "RPBE": 5.34, "range": "1.86 eV, 45% of their mean size (0.53 eV without RPBE)", "signs": "agree"}, "mean_of_all_copies_eV": {"rev-vdW-DF2": 3.46, "r²SCAN+rVV10": 4.0, "optB88-vdW": 3.58, "RPBE": 5.31}, "in_rev-vdW-DF2": {"copies_by_their_bonds": {"C to 1 Mo; C to 2 Mo (×4)": 2}, "bonds_to_the_slab_Å": {"C–Mo": "2.24 to 2.54"}, "to_the_nearest_other_copy_Å": "4.08", "mean_bader_charge_e": -0.96, "work_function_eV": 4.06, "largest_move_of_a_slab_atom_Å": 0.12, "structure_Å": "C 5.42 11.52 2.35; C 3.99 11.52 2.16; C 3.51 10.12 2.04; C 4.74 9.25 2.04; C 5.90 10.17 2.16; C 1.82 6.42 2.31; C 0.38 6.42 2.14; C -0.10 5.02 2.05; C 1.13 4.15 2.05; C 2.29 5.06 2.14"}}, {"copies": 3, "per_nm²": 1.7, "each_further_copy_eV": {"rev-vdW-DF2": 3.61, "r²SCAN+rVV10": 4.17, "optB88-vdW": 3.73, "RPBE": 5.44, "range": "1.83 eV, 43% of their mean size (0.56 eV without RPBE)", "signs": "agree"}, "mean_of_all_copies_eV": {"rev-vdW-DF2": 3.51, "r²SCAN+rVV10": 4.05, "optB88-vdW": 3.63, "RPBE": 5.35}, "in_rev-vdW-DF2": {"copies_by_their_bonds": {"C to 1 Mo; C to 2 Mo (×4)": 3}, "bonds_to_the_slab_Å": {"C–Mo": "2.24 to 2.54"}, "to_the_nearest_other_copy_Å": "5.00", "mean_bader_charge_e": -1.0, "work_function_eV": 3.71, "largest_move_of_a_slab_atom_Å": 0.13, "structure_Å": "C 4.53 6.39 2.35; C 3.09 6.39 2.16; C 2.60 4.99 2.06; C 3.83 4.12 2.05; C 4.99 5.03 2.16; C -2.76 11.54 2.35; C -4.19 11.53 2.16; C -4.66 10.13 2.05; C -3.43 9.26 2.06; C -2.28 10.19 2.16; C 2.76 11.62 2.35; C 4.20 11.62 2.17; C 4.68 13.02 2.05; C 3.45 13.89 2.05; C 2.29 12.97 2.17"}}, {"copies": 4, "per_nm²": 2.3, "each_further_copy_eV": {"rev-vdW-DF2": 3.7, "r²SCAN+rVV10": 4.22, "optB88-vdW": 3.82, "RPBE": 5.69, "range": "1.99 eV, 46% of their mean size (0.52 eV without RPBE)", "signs": "agree"}, "mean_of_all_copies_eV": {"rev-vdW-DF2": 3.56, "r²SCAN+rVV10": 4.1, "optB88-vdW": 3.68, "RPBE": 5.44}, "in_rev-vdW-DF2": {"copies_by_their_bonds": {"C to 1 Mo; C to 2 Mo (×4)": 4}, "bonds_to_the_slab_Å": {"C–Mo": "2.24 to 2.56"}, "to_the_nearest_other_copy_Å": "3.49 to 3.99", "mean_bader_charge_e": -1.05, "work_function_eV": 3.47, "largest_move_of_a_slab_atom_Å": 0.13, "structure_Å": "C 5.41 11.50 2.36; C 3.97 11.50 2.17; C 3.49 10.10 2.04; C 4.72 9.23 2.04; C 5.88 10.15 2.17; C 8.18 3.88 2.34; C 9.61 3.89 2.16; C 10.08 5.29 2.06; C 8.85 6.15 2.05; C 7.70 5.22 2.16; C -2.71 11.58 2.35; C -3.17 12.93 2.16; C -2.00 13.84 2.06; C -0.78 12.96 2.05; C -1.28 11.57 2.16; C 1.85 6.47 2.31; C 2.32 5.11 2.13; C 1.16 4.19 2.05; C -0.07 5.06 2.05; C 0.41 6.46 2.13"}}, {"copies": 5, "per_nm²": 2.9, "each_further_copy_eV": {"rev-vdW-DF2": 3.93, "r²SCAN+rVV10": 4.45, "optB88-vdW": 4.05, "RPBE": 6.37, "range": "2.44 eV, 52% of their mean size (0.52 eV without RPBE)", "signs": "agree"}, "mean_of_all_copies_eV": {"rev-vdW-DF2": 3.63, "r²SCAN+rVV10": 4.17, "optB88-vdW": 3.75, "RPBE": 5.62}, "in_rev-vdW-DF2": {"copies_by_their_bonds": {"C to 1 Mo; C to 2 Mo (×4)": 3, "C to 1 Mo (×2); C to 2 Mo (×3)": 2}, "bonds_to_the_slab_Å": {"C–Mo": "2.15 to 2.67"}, "to_the_nearest_other_copy_Å": "3.10 to 3.46", "mean_bader_charge_e": -1.06, "work_function_eV": 3.5, "largest_move_of_a_slab_atom_Å": 0.23, "structure_Å": "C 8.25 11.35 2.35; C 6.81 11.45 2.20; C 6.24 10.08 2.07; C 7.41 9.14 2.03; C 8.62 9.97 2.16; C 8.09 1.99 2.03; C 9.12 0.95 2.11; C 8.44 -0.38 2.07; C 6.96 -0.07 2.08; C 6.76 1.38 2.25; C 12.40 3.85 2.12; C 12.85 5.26 2.03; C 11.59 6.09 2.04; C 10.46 5.15 2.14; C 10.97 3.80 2.30; C -1.72 9.34 2.24; C -1.74 10.79 2.02; C -0.40 11.35 2.21; C 0.50 10.19 2.17; C -0.31 8.97 2.18; C 4.56 6.43 2.32; C 5.05 5.08 2.15; C 3.91 4.14 2.05; C 2.67 4.99 2.05; C 3.12 6.40 2.13"}}, {"copies": 6, "per_nm²": 3.4, "each_further_copy_eV": {"rev-vdW-DF2": 4.93, "r²SCAN+rVV10": 5.46, "optB88-vdW": 5.07, "RPBE": 7.61, "range": "2.68 eV, 46% of their mean size (0.53 eV without RPBE)", "signs": "agree"}, "mean_of_all_copies_eV": {"rev-vdW-DF2": 3.85, "r²SCAN+rVV10": 4.38, "optB88-vdW": 3.97, "RPBE": 5.95}, "in_rev-vdW-DF2": {"copies_by_their_bonds": {"C to 1 Mo; C to 2 Mo (×4)": 2, "C to 1 Mo (×2); C to 2 Mo (×3)": 2, "C to 1 Mo (×3); C to 2 Mo (×2)": 1, "C to 1 Mo (×3); C to 2 Mo; C to 3 Mo": 1}, "bonds_to_the_slab_Å": {"C–Mo": "2.14 to 2.67"}, "to_the_nearest_other_copy_Å": "3.04 to 3.16", "mean_bader_charge_e": -1.08, "work_function_eV": 3.52, "largest_move_of_a_slab_atom_Å": 0.25, "structure_Å": "C 8.97 9.04 2.30; C 10.40 9.02 2.17; C 10.92 10.41 2.07; C 9.69 11.28 2.02; C 8.52 10.39 2.12; C 1.59 6.83 2.28; C 1.36 8.26 2.09; C -0.14 8.49 2.05; C -0.76 7.14 2.12; C 0.32 6.16 2.15; C 0.90 1.58 2.21; C 0.89 3.01 1.99; C 2.24 3.57 2.19; C 3.13 2.41 2.14; C 2.29 1.19 2.14; C 11.09 3.84 2.28; C 9.66 3.95 2.14; C 9.08 2.59 2.05; C 10.25 1.62 2.02; C 11.46 2.46 2.10; C 0.60 12.94 2.00; C 1.78 13.78 2.25; C 2.91 12.89 2.35; C 2.50 11.53 2.31; C 1.06 11.51 2.03; C 6.24 7.14 1.99; C 7.29 6.12 2.10; C 6.62 4.78 2.07; C 5.14 5.07 2.08; C 4.93 6.52 2.24"}}, {"copies": 7, "per_nm²": 4.0, "each_further_copy_eV": {"rev-vdW-DF2": 5.8, "r²SCAN+rVV10": 6.45, "optB88-vdW": 5.74, "RPBE": 7.74, "range": "2.00 eV, 31% of their mean size (0.71 eV without RPBE)", "signs": "agree"}, "mean_of_all_copies_eV": {"rev-vdW-DF2": 4.13, "r²SCAN+rVV10": 4.68, "optB88-vdW": 4.23, "RPBE": 6.21}, "in_rev-vdW-DF2": {"copies_by_their_bonds": {"C to 1 Mo (×2); C to 2 Mo (×3)": 3, "C to 1 Mo; C to 2 Mo (×4)": 2, "C to 1 Mo; H to 1 Mo": 1, "C to 1 Mo (×2); C to 2 Mo (×2); C to 3 Mo": 1}, "bonds_to_the_slab_Å": {"C–Mo": "2.15 to 2.68", "H–Mo": "2.08"}, "to_the_nearest_other_copy_Å": "2.78 to 3.14", "mean_bader_charge_e": -1.01, "work_function_eV": 3.76, "largest_move_of_a_slab_atom_Å": 0.55, "structure_Å": "C 6.05 9.79 4.21; C 6.91 10.93 4.39; C 6.69 11.81 3.35; C 5.72 11.24 2.44; C 5.31 10.00 3.05; C 0.50 12.98 1.99; C 1.65 13.89 2.22; C 2.82 13.07 2.30; C 2.49 11.67 2.29; C 1.06 11.58 2.01; C 2.19 3.57 2.19; C 0.84 3.01 2.04; C 0.87 1.57 2.24; C 2.25 1.19 2.14; C 3.09 2.42 2.13; C 1.64 6.75 2.24; C 1.53 8.19 2.00; C 0.06 8.57 2.08; C -0.71 7.30 2.10; C 0.30 6.19 2.02; C 6.62 4.72 2.05; C 5.14 5.06 2.07; C 4.98 6.52 2.23; C 6.32 7.10 1.99; C 7.32 6.04 2.07; C -3.93 8.79 2.14; C -2.61 9.29 2.49; C -2.57 10.70 2.17; C -3.99 11.18 1.99; C -4.84 9.96 1.95; C 11.12 3.88 2.27; C 11.43 2.49 2.10; C 10.19 1.70 2.03; C 9.06 2.70 2.03; C 9.70 4.04 2.12"}}, {"copies": 8, "per_nm²": 4.6, "each_further_copy_eV": {"rev-vdW-DF2": 7.86, "r²SCAN+rVV10": 8.42, "optB88-vdW": 7.89, "RPBE": 10.41, "range": "2.55 eV, 29% of their mean size (0.56 eV without RPBE)", "signs": "agree"}, "mean_of_all_copies_eV": {"rev-vdW-DF2": 4.59, "r²SCAN+rVV10": 5.15, "optB88-vdW": 4.68, "RPBE": 6.73}, "in_rev-vdW-DF2": {"copies_by_their_bonds": {"C to 1 Mo (×2); C to 2 Mo (×3)": 3, "C to 1 Mo; C to 2 Mo (×4)": 2, "C to 1 Mo (×2); H to 1 Mo (×2)": 1, "C to 1 Mo; H to 1 Mo": 1, "C to 1 Mo (×2); C to 2 Mo (×2); C to 3 Mo": 1}, "bonds_to_the_slab_Å": {"C–Mo": "2.15 to 2.68", "H–Mo": "2.12 to 2.16"}, "to_the_nearest_other_copy_Å": "2.82 to 3.09", "mean_bader_charge_e": -0.89, "work_function_eV": 3.91, "largest_move_of_a_slab_atom_Å": 0.26, "structure_Å": "C 7.78 1.06 2.17; C 7.30 -0.32 2.05; C 8.50 -1.18 1.98; C 9.66 -0.30 2.08; C 9.23 1.06 2.28; C 7.69 11.22 3.66; C 8.41 10.91 2.47; C 8.88 9.55 2.61; C 8.43 9.07 3.85; C 7.68 10.09 4.49; C 3.05 2.70 2.08; C 3.56 1.38 2.28; C 4.99 1.45 2.21; C 5.41 2.85 2.08; C 4.16 3.66 1.99; C -0.80 4.78 2.21; C -0.58 6.19 2.27; C 0.85 6.39 2.03; C 1.52 5.06 1.97; C 0.43 4.08 2.11; C 3.87 8.65 2.25; C 5.28 9.03 2.04; C 6.11 7.79 2.01; C 5.15 6.67 2.07; C 3.82 7.21 2.12; C 12.19 1.91 3.62; C 12.67 1.22 2.45; C 14.06 0.92 2.73; C 14.39 1.43 3.99; C 13.23 2.03 4.54; C 10.08 5.70 2.10; C 9.82 4.25 2.02; C 8.43 3.99 2.28; C 7.76 5.26 2.18; C 8.77 6.33 2.09; C -0.25 9.04 2.15; C -1.66 9.37 2.26; C -1.71 10.82 2.02; C -0.36 11.38 2.19; C 0.55 10.25 2.09"}}], "denser_layers": "The search stopped once further copies bound over 3.5 eV more weakly than a lone one on PET-MAD. Beyond 7 in the cell further copies bind over 3.5 eV more weakly than a lone one in rev-vdW-DF2, so those rows are forced packings. A real layer may saturate well before that.", "whether_the_methods_agree_on_further_copies": {"margin_eV": 0.05, "on_each_member's_sign": {"agree": 8, "disagree": 0}, "on_each_pair's_order": {"agree": 27, "disagree": 0, "too_close_to_tell": 1}}, "run_times": ["a search for a fragment's layers with the learned potential PET-MAD (190 atoms): 2,971 s on 16 vCPUs (AMD EPYC).", "anneals by molecular dynamics, and relaxations with a learned potential, and not DFT, 8 runs (110 to 180 atoms): 97 to 164 s each on one shared H100.", "relaxations with a learned potential, and not DFT, 8 runs (110 to 180 atoms): 1 to 2 s each on one shared H100.", "rev-vdW-DF2 relaxation of a slab in our DFT code, 35 runs (100 to 180 atoms): 97 to 668 s each on 16 vCPUs (AMD EPYC).", "rev-vdW-DF2 single point on a slab in our DFT code, with a search for lower electronic states, 8 runs (100 to 160 atoms): 64 to 773 s each on 16 vCPUs (AMD EPYC).", "r²SCAN+rVV10 single point on a slab in our DFT code, with a search for lower electronic states, 9 runs (100 to 180 atoms): 253 to 468 s each on 16 vCPUs (AMD EPYC).", "optB88-vdW single point on a slab in our DFT code, with a search for lower electronic states, 9 runs (100 to 180 atoms): 78 to 162 s each on 16 vCPUs (AMD EPYC).", "RPBE single point on a slab in our DFT code, with a search for lower electronic states, 9 runs (100 to 180 atoms): 63 to 104 s each on 16 vCPUs (AMD EPYC).", "a run of our DFT code that needed more memory, 2 runs (170 to 180 atoms): 279 to 372 s each on 16 vCPUs (AMD EPYC).", "rev-vdW-DF2 single point on a slab in our DFT code, with a search for lower electronic states, 2 runs (170 to 180 atoms): 244 to 359 s each on 32 vCPUs (AMD EPYC)."]}